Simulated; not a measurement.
{"property": "capture of carriers at a defect's level", "host": "α-quartz SiO₂", "formula": "SiO2", "space_group": "P3_221", "defect": "Au on a site of Si", "symbol": "Au_Si", "level": "(+1/0)", "series": ["Capture at the levels of Au_Si in α-quartz SiO₂", "Capture at the (+1/0) level of Au_Si in α-quartz SiO₂, alone and with a neighbouring defect", "Capture at the (+1/0) level of defects on a site of Si in α-quartz SiO₂", "Capture at the (+1/0) level of Au on a cation's site, in several hosts"], "method": "Every value is calculated by DFT, and not measured, in our plane-wave PAW DFT code. Each is under its method's name: the screened hybrid HSE06; DD-r²SCAN, which is r²SCAN with a share of 1/ε∞ = 0.417 of unscreened exact exchange; the middle-range hybrid HISS; or plain r²SCAN, whose gap is too narrow. The cell has 144 sites, on r²SCAN's lattice, with one mean-value k-point and smooth cutoffs centred on 510 eV (HSE06 and HISS) and 540 eV (DD-r²SCAN and r²SCAN). Each charge's start came from a search of many sites, shapes and spins in r²SCAN and HSE06. HSE06 relaxed those starts. To find two states that a downhill path joins, one charge's structure is then given the other charge and relaxed. Each method relaxed both states at those spins, and followed each along the line through the minima, with closed shells kept unpolarised. Lower electronic states were searched for at both minima's structures, and not at the other points. The points take a looser SCF tolerance than the default, which moved a test's energy by under 0.2 meV. Where the carrier leaves its orbital on the defect, the difference of the two curves is extended as a straight line. Levels have Kumagai and Oba's correction (Phys. Rev. B 89, 195205), and count from that method's own band edges. The ions beyond the cell are added, as a second vibration that a point charge displaces, to the relaxation energies, Huang–Rhys factors, light, barriers and cross-sections. Cross-sections follow Alkauskas, Yan and Van de Walle (Phys. Rev. B 90, 075202), on each method's anharmonic curves. All take HSE06's electron–phonon coupling with the bands within 26 meV of the edge, uncorrected for the cell's charge, and a point charge's Sommerfeld factor at HSE06's harmonic mean mass. That analysis is by our own code. There is no spin–orbit coupling, dispersion term, vibrational entropy or narrowing of the gap by vibrations.", "lab_check": {"result": "This kind missed most of the marks that were set before it was compared with measurements. Only its levels passed. The figures are HSE06's, mostly for Si, Ge and GaN, and no gate oxide or silicon nitride was checked.", "levels": "Passed in HSE06 and DD-r²SCAN, and missed in the other two. 55 of 57 were found, and missed by 0.13 eV on average (10% of the gap), and by up to 0.67. DD-r²SCAN's missed by 0.13, HISS's by 0.18 and r²SCAN's by 0.28. Differences within a host missed by 0.14 eV, which is 90% of their mean size, though those over 0.2 eV had the right sign in 93% of pairs. The only three in oxides (Ga₂O₃ and ZnO) were all about 0.4 eV too shallow (34 to 71% of their depth). HSE06's gaps of GaN and AlN are 8% too narrow, and the other hybrids' 5 to 16% too wide. Oxides' gaps may be further off.", "relaxation_energies": "Missed. 20 were too large by 0.17 eV on average (53% of the measured mean), as an offset and not a factor, and the other hybrids' were larger still. In GaN about 0.07 eV of that comes from how the measured ones are defined. Changes within a host were good to 28%, and those over 0.1 eV had the right sign in 96% of pairs. Ten phonon energies were 37% too low, largely as they leave out the ions beyond the cell.", "light": "Missed. All 16 energies were too low, by 0.45 eV on average (17%; DD-r²SCAN's missed by 12% and HISS's by 11%) and by up to 1.3 in ZnO, though changes over 0.2 eV within a host all had the right sign. Ten widths in GaN were within 11% on average, but their order was unreliable.", "cross_sections": "Missed badly. 30 of 44 got a value. The 16 that release under three times their relaxation energy were off by a median factor of 10, and by up to 10⁵. The other 14 were off by a median factor of about 6,000, and by up to 10¹⁰ or more, nearly all too low, as were all 7 at attractive centres.", "barriers": "Missed. The cross-sections' own had a value for only 11, which missed by 0.02 eV on average, or as much as their size. Of the 16 classical barriers on the curves, 8 were under 0.1 eV, and the rest were 0.12 to 2.3 eV. So a high barrier or a small cross-section here doesn't show that the real capture is slow."}, "known_error": "A random sample, of 69 levels of 25 defects, was repeated in HSE06 in a cell about twice as large, at one k-point. In gaps over 2 eV the levels moved by 0.3% of the gap on average, the relaxation energies by 1.5% of their mean and the barriers by 5% of theirs. In narrower gaps those were 1.3%, 7% and 27%, the last mostly in a few cases. Cross-sections typically moved under twofold, but at worst by over 10⁵ (in Ge). By the later, fuller set of those repeats, about one in nine distances between the minima, and one in seven Huang–Rhys factors, moved by 10% or more. Searching 26 crossings in all coordinates changed their barriers by about 20% of their mean, and lowered 5 by over 0.1 eV. In a small cell, VASP's HSE06 repeated 172 sums of the two relaxation energies to 0.3% of their mean in the wider gaps, and to 0.5% in the narrower. In one more it ended in another electronic state, and was 55% higher. A barrier that rests on an extended curve is rough. Searching 47 defects again, with three times the random moves, found a state that was over 0.1 eV lower at 5 of their 154 stable charges (3%), all in oxides.", "definitions": "Q is the mass-weighted distance along the straight line from the higher charge's minimum (x = 0) to the lower's (x = 1). A charge's relaxation energy is its energy at the other's structure above its own minimum. Its phonon energy is from the cell's curvature along Q about that minimum, and its Huang–Rhys factor counts the phonons in its relaxation. A barrier on the curves is the least classical energy at which the two states meet, with the carrier at its band's edge. Tunnelling or a crossing off the line can make a real activation energy far lower, and a repulsive centre's field adds to it. Marcus's is (released − λ)²/4λ, for the mean relaxation energy λ, where the two are within twofold. A capture is inverted if it releases more than the final charge's relaxation energy. Light's energies are vertical ones, between the level and that band's edge. They're given where they lie in the gap and both charges keep the carrier on the defect, and don't show that it glows. A width is at half height, for a Gaussian. It takes one vibration along the line for all those in the cell, and so is narrower than they would give wherever soft and stiff ones both take part. A cross-section is for direct capture by many phonons alone, into one final structure, and is the coefficient over √(3kT/m), with the density-of-states mass. It leaves out capture through excited or hydrogen-like states, other vibrations, Auger capture and light, so a real one can be far larger. The carrier is taken to be in its band, though many oxides trap holes by themselves. A host's atom between the sites, with an empty site beside it, has sometimes just swung aside by about 1 Å, with its bonds whole. A small v is a vacancy.", "notes_with_values_in_HSE06_unless_they_name_another_method": ["Some of these results are doubtful; see the notes after them."], "band_gap_eV": {"HSE06": 7.82, "DD-r²SCAN": 10.58, "HISS": 8.97, "r²SCAN": 6.61}, "level_above_valence_band_eV": {"HSE06": 0.81, "DD-r²SCAN": 2.3, "HISS": 1.17, "r²SCAN": 0.37}, "distance_between_the_minima_u½Å": {"HSE06": 3.76, "DD-r²SCAN": 4.95, "HISS": 2.72, "r²SCAN": 5.33}, "longest_move_of_an_atom_Å": {"HSE06": 0.46, "DD-r²SCAN": 0.43, "HISS": 0.27, "r²SCAN": 0.72}, "part_of_each_relaxation_energy_from_ions_beyond_the_cell_eV": 0.33, "states": [{"charge": 1, "net_spin_μB": 2, "structure_in_HSE06": "One Au lies on a 4-fold site of Si, with 4 O at 1.87 to 1.89 Å.", "relaxation_is_a_rough_one_from_an_extended_curve_in": "r²SCAN", "relaxation_energy_eV": {"HSE06": 0.83, "DD-r²SCAN": 1.21, "HISS": 1.0, "r²SCAN": 0.65}, "phonon_energy_meV": {"HSE06": 18, "DD-r²SCAN": 19, "HISS": 29, "r²SCAN": 15}, "Huang_Rhys_factor": {"HSE06": 30.0, "DD-r²SCAN": 48.0, "HISS": 26.0, "r²SCAN": 25.0}}, {"charge": 0, "net_spin_μB": 1, "structure_in_HSE06": "One O lies between the sites, with 1 Si at 1.60 Å and 1 Au at 1.92 Å. One Au lies on a 4-fold site of Si, with 4 O at 1.88 to 1.92 Å. A 2-fold site of O is empty, 1.36 Å from the O and 1.59 Å from the Au. Those two atoms are 1.92 Å apart.", "relaxation_energy_eV": {"HSE06": 0.88, "DD-r²SCAN": 1.33, "HISS": 1.23, "r²SCAN": 0.7}, "phonon_energy_meV": {"HSE06": 22, "DD-r²SCAN": 22, "HISS": 33, "r²SCAN": 19}, "Huang_Rhys_factor": {"HSE06": 28.0, "DD-r²SCAN": 49.0, "HISS": 30.0, "r²SCAN": 22.0}}], "electron_capture": {"reaction": "Au_Si(+1) + e⁻ → Au_Si(0)", "centre": "attractive", "energy_released_eV": {"HSE06": 7.01, "DD-r²SCAN": 8.28, "HISS": 7.8, "r²SCAN": 6.24}, "barrier_rests_on_an_extended_curve_in": "HSE06, HISS and r²SCAN", "barrier_on_the_curves_eV": {"HSE06": "over 2.5", "DD-r²SCAN": "over 2.5", "HISS": "over 2.5", "r²SCAN": "over 2.5"}, "Marcus's_barrier_eV": {"HSE06": "over 2.5", "DD-r²SCAN": "over 2.5", "HISS": "over 2.5", "r²SCAN": "over 2.5"}, "emitted_light_eV": {"HSE06": 6.13, "DD-r²SCAN": 6.95, "HISS": 6.58, "r²SCAN": 5.53}, "its_width_at_0_K_eV": {"HSE06": 0.51, "DD-r²SCAN": 0.56, "HISS": 0.62}, "absorbed_light_that_frees_the_carrier_eV": {"DD-r²SCAN": 9.49, "HISS": 8.8}, "doubts_on_the_cross_section": "In HSE06 the capture releases over three times its relaxation energy, where one vibration gives far too little, and other routes usually take over. An attractive centre often captures much faster through its hydrogen-like states.", "direct_multiphonon_cross_section_at_300_K_cm²": {"HSE06": "under 1e-24", "r²SCAN": "under 1e-24"}, "in_HSE06": {"coupling_eV_per_u½Å": 0.073, "coupling_taken_at": "Au_Si(0)", "Sommerfeld_factor_at_300_K": 25.0}}, "hole_capture": {"reaction": "Au_Si(0) + h⁺ → Au_Si(+1)", "centre": "neutral", "energy_released_eV": {"HSE06": 0.81, "DD-r²SCAN": 2.3, "HISS": 1.17, "r²SCAN": 0.37}, "barrier_rests_on_an_extended_curve_in": "DD-r²SCAN, HISS and r²SCAN", "barrier_on_the_curves_eV": {"HSE06": 0.0, "HISS": 0.01, "r²SCAN": 0.04}, "Marcus's_barrier_eV": {"HSE06": 0.0, "DD-r²SCAN": 0.21, "HISS": 0.0, "r²SCAN": 0.03}, "emitted_light_eV": {"DD-r²SCAN": 1.09, "HISS": 0.17}, "its_width_at_0_K_eV": {"DD-r²SCAN": 0.54}, "absorbed_light_that_frees_the_carrier_eV": {"HSE06": 1.69, "DD-r²SCAN": 3.63, "HISS": 2.4, "r²SCAN": 1.07}, "direct_multiphonon_cross_section_at_300_K_cm²": {"HSE06": 8.8e-15, "r²SCAN": 9e-15}, "in_HSE06": {"coupling_eV_per_u½Å": 0.011, "coupling_taken_at": "Au_Si(+1)", "Sommerfeld_factor_at_300_K": 1.0, "coefficient_at_300_K_cm³_per_s": 5e-08, "cross_section_cm²": {"150 K": 1.3e-14, "450 K": 6.6e-15}, "its_activation_energy_near_300_K_eV": -0.02}}, "agreement_between_methods": {"the_level_lies": {"in the gap's lower half": "HSE06, DD-r²SCAN, HISS and r²SCAN"}, "the_lower_barrier_on_the_curves_is": {"the hole's": "HSE06, DD-r²SCAN, HISS and r²SCAN"}, "the_electron's_capture_is": {"inverted": "HSE06, DD-r²SCAN, HISS and r²SCAN"}, "the_hole's_capture_is": {"not inverted": "HSE06 and r²SCAN", "inverted": "DD-r²SCAN and HISS"}, "range_of_λ_among_the_hybrids_as_percent_of_its_mean": 38}, "atoms_in_HSE06": {"orbital_that_takes_the_carrier": "By Löwdin's projections at x = 0.5 and one k-point, which can make like atoms differ, it has 33% on O1 (mostly p), 29% on O2 (mostly p) and 18% on Au1 (mostly d), and 1% on the half of the atoms that is furthest from the defect.", "bonds_and_near_distances_that_change_most_Å_from_+1_to_0": ["O1–Si3 1.657 → 1.590", "Si2–O2 1.655 → 1.604", "O2–Au1 1.868 → 1.918", "O1–Au1 1.866 → 1.914", "Si2–O5 1.600 → 1.626", "Si1–O3 1.671 → 1.647"], "columns": "atom | place at x = 0, in Å from the defect's middle | move to x = 1, in Å | moments at x = 0 and 1, in μB | Bader charges likewise", "nearest_atoms": ["Au1 | 0.00 0.00 0.00 | 0.03 0.01 0.09 | 0.42 0.29 | 1.65 1.56", "O1 | -1.27 1.18 -0.68 | 0.13 0.18 0.10 | 0.32 0.01 | -1.10 -1.34", "O2 | 1.60 -0.67 0.70 | -0.19 -0.34 0.26 | 0.33 0.01 | -1.09 -1.33", "O3 | -0.88 0.01 1.67 | -0.02 0.02 0.05 | 0.33 0.30 | -1.07 -1.11", "O4 | 0.46 -0.73 -1.68 | 0.06 0.03 0.09 | 0.32 0.28 | -1.07 -1.14", "Si1 | -2.53 -0.01 1.97 | 0.00 0.02 0.00 | 0.01 0.01 | 3.33 3.33", "Si2 | 2.67 -0.48 1.95 | -0.09 -0.07 0.00 | 0.01 0.00 | 3.34 3.33", "Si3 | -1.71 2.10 -1.99 | 0.07 -0.02 0.08 | 0.01 0.00 | 3.34 3.34", "O5 | 2.49 0.90 2.75 | -0.03 0.01 -0.09 | 0.01 0.00 | -1.67 -1.67", "O6 | 2.33 -1.76 2.83 | 0.17 0.06 0.25 | 0.04 0.00 | -1.64 -1.66"]}, "curves_in_HSE06": {"columns": "x | Q in u½Å | the cell's energy in eV above its own minimum, of Au_Si(+1) | of Au_Si(0). Brackets mark a point that the curve leaves out, as one charge's electrons are changing their state there or before it, and a dash one that wasn't obtained.", "points": ["-1.76 | -6.61 | 2.608 | –", "-1.35 | -5.07 | 1.427 | –", "-0.95 | -3.56 | 0.641 | –", "-0.51 | -1.93 | 0.169 | (1.087)", "0.00 | 0.00 | 0.000 | 0.547", "0.25 | 0.94 | 0.033 | 0.340", "0.50 | 1.88 | 0.129 | 0.166", "0.75 | 2.82 | 0.286 | 0.046", "1.00 | 3.76 | 0.503 | 0.000", "1.45 | 5.45 | (1.051) | 0.187", "1.79 | 6.71 | (1.626) | 0.633", "2.13 | 8.00 | – | 1.425", "2.47 | 9.29 | – | 2.619"]}, "host_crystal": {"primitive_cell_Å": ["4.9192 0.0000 0.0000", "-2.4596 4.2602 0.0000", "0.0000 0.0000 5.4160"], "supercell_matrix": [[-2, 1, 0], [-2, -3, 0], [2, 1, 2]], "nearest_image_Å": 13, "means_over_directions_in_r²SCAN": {"optical_permittivity": 2.4, "static_permittivity": 4.5, "mean_longitudinal_optical_phonon_meV": 124}, "masses_of_one_band_and_valley_in_HSE06": {"electron": {"density_of_states": 0.49, "harmonic_mean": 0.49}, "hole": {"density_of_states": 4.2, "harmonic_mean": 3.0}}}, "notes_on_the_results": {"notes_with_values_in_HSE06_unless_they_name_another_method": ["In DD-r²SCAN and HISS an atom ended over 0.25 Å from its start, so the values are for another structure than HSE06's.", "In r²SCAN the carrier changes its orbital on the defect between the minima. The curves keep to one orbital, so barriers beyond that change are less sure.", "In r²SCAN an atom moves by over 0.6 Å, so one straight vibration describes the change only roughly.", "A level that involves a strongly relaxed state can depend on the cell. "]}, "run_times": ["HSE06 relaxation and search for lower electronic states in our DFT code, 3 runs (144 atoms): 26 to 37 s each on one H100.", "HSE06 in our DFT code: both charges' relaxations, the points of both curves, and the searches for lower electronic states (144 atoms): 144 s on one H100.", "HSE06 relaxation of the perfect supercell, and band edges in the primitive cell, in our DFT code (144 atoms): 15 s on one H200.", "HSE06 electron–phonon couplings with the band edges in our DFT code (144 atoms): 156 s on one H100.", "DD-r²SCAN in our DFT code: both charges' relaxations, the points of both curves, and the searches for lower electronic states (144 atoms): 348 s on one H100.", "DD-r²SCAN relaxation of the perfect supercell, and band edges in the primitive cell, in our DFT code (144 atoms): 14 s on one H200.", "HISS in our DFT code: both charges' relaxations, the points of both curves, and the searches for lower electronic states (144 atoms): 232 s on one H100.", "HISS relaxation of the perfect supercell, and band edges in the primitive cell, in our DFT code (144 atoms): 24 s on one H200.", "r²SCAN in our DFT code: both charges' relaxations, the points of both curves, and the searches for lower electronic states (144 atoms): 964 s on 32 vCPUs (AMD EPYC 9755).", "r²SCAN relaxation of the perfect supercell, and band edges in the primitive cell, in our DFT code (144 atoms): 10 s on 32 vCPUs (AMD EPYC)."]}